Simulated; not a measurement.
{"formula": "BaZn2As2", "space_group": "Pnma", "property": "Raman spectrum", "method": {"name": "harmonic modes at Γ, from force constants, Born charges and Raman tensors by perturbation theory in r²SCAN, with Placzek's formula for a powder's areas at 532 nm and 300 K, off resonance", "program": "The DFT code, with our own scripts for the modes, their symmetries and their areas", "known_error": "In our tests on 40 insulators, half of 110 measured Raman lines were met within 1.4%, and nine in ten within 7%."}, "notes": ["Strongest means of largest area. Widths aren't calculated, and a narrow line may stand taller.", "Only a few kinds of bond are examined in naming a mode's motion, so it may also stretch others."], "caution": "Some of these results are doubtful; see the notes after them.", "structure": {"cell": {"a": 10.032, "b": 4.246, "c": 10.874}, "sites": [["Ba", "4c", 0.247, 0.25, 0.3262], ["Zn", "4c", 0.048, 0.25, 0.6172], ["Zn", "4c", 0.099, 0.25, 0.0505], ["As", "4c", 0.3504, 0.25, 0.0399], ["As", "4c", 0.4788, 0.25, 0.6595]], "relaxed_in": "r²SCAN", "starting_structure": "a measured one from the Crystallography Open Database"}, "values": {"lines_allowed_by_symmetry": 30, "strongest_line_cm-1": null, "strongest_line_percent_of_area": null, "strongest_line_efficiency_1e-9_per_cm_per_sr": null, "total_efficiency_1e-9_per_cm_per_sr": null, "lines": [{"frequency_cm-1": 57, "symmetry": "Ag", "area_percent_of_strongest": null, "kinetic_energy_and_motion": "Ba 65%, Zn 22%"}, {"frequency_cm-1": 60, "symmetry": "B3g", "area_percent_of_strongest": null, "kinetic_energy_and_motion": "Ba 63%, As 20%, Zn 17%"}, {"frequency_cm-1": 62, "symmetry": "Ag", "area_percent_of_strongest": null, "kinetic_energy_and_motion": "Ba 81%"}, {"frequency_cm-1": 66, "symmetry": "B1g", "area_percent_of_strongest": null, "kinetic_energy_and_motion": "Ba 58%, As 24%, Zn 18%"}, {"frequency_cm-1": 69, "symmetry": "B1g", "area_percent_of_strongest": null, "kinetic_energy_and_motion": "As 45%, Zn 35%, Ba 20%"}, {"frequency_cm-1": 73, "symmetry": "B3g", "area_percent_of_strongest": null, "kinetic_energy_and_motion": "As 51%, Zn 49%"}, {"frequency_cm-1": 76, "symmetry": "B2g", "area_percent_of_strongest": null, "kinetic_energy_and_motion": "Ba 60%, As 23%, Zn 17%"}, {"frequency_cm-1": 80, "symmetry": "B1g", "area_percent_of_strongest": null, "kinetic_energy_and_motion": "Zn 48%, As 32%, Ba 20%"}, {"frequency_cm-1": 87, "symmetry": "Ag", "area_percent_of_strongest": null, "kinetic_energy_and_motion": "Zn 57%, As 36%"}, {"frequency_cm-1": 87, "symmetry": "B3g", "area_percent_of_strongest": null, "kinetic_energy_and_motion": "Zn 38%, Ba 35%, As 26%"}, {"frequency_cm-1": 91, "symmetry": "B2g", "area_percent_of_strongest": null, "kinetic_energy_and_motion": "Ba 46%, Zn 28%, As 26%"}, {"frequency_cm-1": 95, "symmetry": "B2g", "area_percent_of_strongest": null, "kinetic_energy_and_motion": "Ba 63%, As 19%, Zn 17%"}, {"frequency_cm-1": 105, "symmetry": "Ag", "area_percent_of_strongest": null, "kinetic_energy_and_motion": "Zn 83%"}, {"frequency_cm-1": 106, "symmetry": "B2g", "area_percent_of_strongest": null, "kinetic_energy_and_motion": "Zn 80%, As 15%"}, {"frequency_cm-1": 107, "symmetry": "Ag", "area_percent_of_strongest": null, "kinetic_energy_and_motion": "As 55%, Ba 23%, Zn 21%"}, {"frequency_cm-1": 121, "symmetry": "B2g", "area_percent_of_strongest": null, "kinetic_energy_and_motion": "Zn 58%, As 36%"}, {"frequency_cm-1": 131, "symmetry": "B2g", "area_percent_of_strongest": null, "kinetic_energy_and_motion": "Zn 49%, As 37%"}, {"frequency_cm-1": 153, "symmetry": "B2g", "area_percent_of_strongest": null, "kinetic_energy_and_motion": "Zn 62%, As 38%; stretches Zn–As"}, {"frequency_cm-1": 154, "symmetry": "Ag", "area_percent_of_strongest": null, "kinetic_energy_and_motion": "Zn 63%, As 29%; stretches Zn–As"}, {"frequency_cm-1": 166, "symmetry": "Ag", "area_percent_of_strongest": null, "kinetic_energy_and_motion": "Zn 49%, As 43%"}, {"frequency_cm-1": 172, "symmetry": "B2g", "area_percent_of_strongest": null, "kinetic_energy_and_motion": "As 86%"}, {"frequency_cm-1": 175, "symmetry": "Ag", "area_percent_of_strongest": null, "kinetic_energy_and_motion": "Zn 52%, As 45%"}, {"frequency_cm-1": 181, "symmetry": "B1g", "area_percent_of_strongest": null, "kinetic_energy_and_motion": "Zn 51%, As 48%; stretches Zn–As"}, {"frequency_cm-1": 181, "symmetry": "B3g", "area_percent_of_strongest": null, "kinetic_energy_and_motion": "As 50%, Zn 50%; stretches Zn–As"}, {"frequency_cm-1": 199, "symmetry": "Ag", "area_percent_of_strongest": null, "kinetic_energy_and_motion": "As 92%; stretches Zn–As"}, {"frequency_cm-1": 208, "symmetry": "B3g", "area_percent_of_strongest": null, "kinetic_energy_and_motion": "As 53%, Zn 47%; stretches Zn–As"}, {"frequency_cm-1": 208, "symmetry": "B1g", "area_percent_of_strongest": null, "kinetic_energy_and_motion": "As 51%, Zn 48%; stretches Zn–As"}, {"frequency_cm-1": 217, "symmetry": "Ag", "area_percent_of_strongest": null, "kinetic_energy_and_motion": "As 64%, Zn 36%; stretches Zn–As"}, {"frequency_cm-1": 225, "symmetry": "B2g", "area_percent_of_strongest": null, "kinetic_energy_and_motion": "As 59%, Zn 38%; stretches Zn–As"}, {"frequency_cm-1": 225, "symmetry": "B2g", "area_percent_of_strongest": null, "kinetic_energy_and_motion": "As 61%, Zn 37%; stretches Zn–As"}], "optical_modes_by_where_symmetry_allows_them": {"Raman": "10Ag + 5B1g + 10B2g + 5B3g", "infrared": "9B1u + 4B2u + 9B3u", "neither Raman nor infrared": "5Au"}, "mean_electronic_permittivity": 12.49}, "ground_state": {"method": "r²SCAN", "program": "dft", "energy_above_hull_meV_per_atom": 0, "magnetic_order": "none"}, "notes_on_the_results": {"notes": ["In r²SCAN the least direct gap is only 0.54 eV, under our limit of 0.7 eV, below which a response of third order depends strongly on the gap, and may not be converged. So the lines' areas are unsettled, and nothing that rests on them counts as a value.", "By the unsettled areas, the line of largest area, at 199 cm⁻¹ and of symmetry Ag, has an efficiency of 677 × 10⁻⁹ per cm and steradian, and 12% of the area of all the lines. Together, they have 5851 × 10⁻⁹ per cm and steradian.", "The line at 105 cm⁻¹ is 98% as strong as the strongest, so a small error could make them change places.", "In the vibration at 199 cm⁻¹, with the largest move of an atom taken as 0.1 Å, the first-order changes of length include −0.11 to +0.13 Å for Zn–As (2.50 to 2.62 Å long, and changing most at 2.53) and −0.04 to +0.04 Å for Ba–As (3.28 to 3.60 Å long, and changing most at 3.60).", "For the three strongest lines by the unsettled areas, the sites with at least 15% of the kinetic energy are: As2 (54%) and As1 (38%) in the Ag line at 199 cm⁻¹; Zn1 (81%) in the Ag line at 105 cm⁻¹; Ba (65%) and Zn2 (15%) in the Ag line at 57 cm⁻¹. An element's sites are numbered in the structure's order.", "With a least direct gap of only 0.54 eV in r²SCAN, the Raman strengths are rough, and in our test a gap of 1.2 eV gave ZnO the wrong strongest line. They grow fast as a gap narrows, so any error in the gap shows in them, and a laser of 2.33 eV that is near the real gap, or above it, gives other strengths, by resonance.", "A separate calculation of its harmonic spectrum, by frozen waves, found no imaginary mode at its own wavevectors.", "The remaining notes are on the crystal's structure and ground state.", "Learned potentials relaxed some other structures of this formula and put them higher, and DFT didn't calculate them, so one may still be lower.", "At its size, the gap in r²SCAN is typically 20 to 40% too narrow, by our tests, and can be under half the real one."]}, "run_times": {"this_property": ["r²SCAN DFPT Γ-point phonons, permittivity and Born charges with their ground state (20 atoms, 84 k-points, further k-points of its own for the field's response): 4.3 min on 16 vCPUs (AMD EPYC).", "r²SCAN DFPT Raman tensors and χ⁽²⁾ with their ground state (20 atoms, 54 k-points, 260-point k-mesh for the density and further k-points of its own for the field's response): 63 min on 16 vCPUs (Intel Xeon).", "Together these used 18 vCPU-hours."]}}